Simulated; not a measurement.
{"formula": "Ba2YNbO6", "space_group": "Fm-3m", "property": "band gap", "method": {"name": "HSE06, without phonons or spin–orbit coupling, but for the values that name the coupling", "program": "dft", "known_error": "In our tests on 35 oxides of early transition metals to which it gave over 4 eV, HSE06's gap was always wider than the measured one, mostly an edge of absorption, by 1.0 eV on average."}, "values": {"band_gap_eV": 4.5, "gap_type": "direct", "valence_top_at": "Γ", "conduction_bottom_at": "Γ", "least_direct_gap_eV": 4.5, "band_gap_with_spin_orbit_eV": 4.48}, "measured": ["Measured: band gap 3.8 eV (powder, diffuse reflectance)."], "structure": {"cell": {"a": 8.46}, "sites": [["Ba", "8c", 0.25, 0.25, 0.25], ["Y", "4a", 0, 0, 0], ["Nb", "4b", 0.5, 0.5, 0.5], ["O", "24e", 0.2641, 0, 0]], "relaxed_in": "r²SCAN", "starting_structure": "a measured one from the Crystallography Open Database"}, "ground_state": {"method": "r²SCAN", "program": "dft", "energy_above_hull_meV_per_atom": 0, "band_gap_eV": 3.53, "magnetic_order": "none"}, "notes_on_the_results": {"notes": ["The gap with spin–orbit coupling is HSE06's, less the 0.02 eV that the coupling takes from the gap in r²SCAN on this structure."]}, "run_times": {"this_property": ["HSE06 single point (10 atoms, 4×4×4 k-mesh): 7 s on 16 vCPUs (AMD EPYC).", "r²SCAN+SOC single point with band energies (10 atoms, 4×4×4 k-mesh, with a search for the band edges): 14 s on 16 vCPUs (AMD EPYC).", "Together these used 5.6 vCPU-minutes.", "Of these, the runs added for a study of the band edges with spin–orbit coupling used 3.7 vCPU-minutes."]}}